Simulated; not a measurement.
{"material": "amorphous Al₀.₇Mg₀.₃O₁.₃₅ on GaN", "family": "amorphous insulators on GaN and silicon carbide", "design": {"channel": "GaN", "host": "Al", "guest": "Mg", "share": 0.3, "nitrogen": 0}, "what": "one cell of amorphous Al₀.₇Mg₀.₃O₁.₃₅", "formula": "Al38Mg16O73", "method": "Quenched from the melt with the learned potential PET-MAD, which also gave the vibrations, and relaxed with its cell in r²SCAN (our DFT code). The gap with vibrations is from one snapshot, so its difference from the gap at rest is noisy. A gap is at Γ. It passes over one filled level for every 20 anions, and up to as many empty ones that are spread over fewer than ten atoms. Our DFT code is version 0.2.0, and VASP is version 6.6.1, in our patched build r10. PET-MAD gives forces in two ways, as the gradient of its energy and by a quicker direct prediction, which needn't agree with it. This cell was quenched with the gradient, and the glasses in the method's own check against measurements with the direct forces. The optical permittivity is from r²SCAN in VASP.", "check_against_measurements": {"summary": "Barriers for holes were compared with 18 photoemission values from three groups, mostly of simple oxides on GaN. A change of insulator within one group's values was 0.63 eV off, against 1.03 eV for predicting no change, but among the metal oxides alone it was hardly better than predicting no change. Barriers for electrons failed the same check (1.6 eV off, no better than no change), and oxynitrides, the interface's own dipole and the other properties are unchecked.", "properties": {"barrier for holes": {"bar": "missed, with an error in a change of 0.63 eV, where 0.5 was allowed and predicting no change gives 1.03", "least_change_taken_as_resolved": "0.65 eV"}}, "failed": {"barrier for electrons": "an error in a change of 1.63 eV, against a bar of 0.50 and 1.60 for predicting no change"}}, "known_limit": "Against 12 measured cases on GaN and SiC, ten of this method's conduction edges were within about 0.8 eV, as often high as low. MgO's was about 3 eV too low, and that of an oxide of Al and Ti 1.5 eV too high. So a change in the barrier for electrons between insulators was no better than predicting none.", "caveats": ["By our own rule, a cell is partly crystallised if its cations' strongest Bragg peak is over half a perfect crystal's. Glassy ones have 0.15 to 0.4 of it, and some lie between.", "The hybrid's gaps of these glasses can miss those of real films by about 2 eV either way. Silica's is 9.9 eV against a measured 8.9 (Afanas'ev and Stesmans, 2000), and MgO's barriers on GaN are 2.3 eV for holes and 0.1 for electrons, against a measured 1.2 and 2.8 (Supardan and colleagues, 2019)."], "quench_ps": 13.8, "partly_crystallised": false, "density_g_cm3": 2.802, "optical_permittivity_zz": 2.64, "gap_ev": {"r2scan": 3.939, "hse06": 5.0, "dielectric_dependent_pbe0": 7.018, "dielectric_dependent_pbe0_with_vibrations": 6.96}, "cations": {"Al": {"anions_around": 4.158, "median_bond_angstrom": 1.779}, "Mg": {"anions_around": 4.75, "median_bond_angstrom": 2.043}}, "largest_force_left_ev_angstrom": 0.012, "structure_from_learned_potential": {"lattice_angstrom": [[11.504, 0.0, 0.0], [0.0, 11.504, 0.0], [0.0, 0.0, 11.504]], "sites_fractional": [["O", 0.8697, 0.2935, 0.9236], ["O", 0.0051, 0.9204, 0.0114], ["Al", 0.7579, 0.9526, 0.2804], ["O", 0.4142, 0.5364, 0.2148], ["O", 0.0819, 0.7837, 0.1721], ["Al", 0.0582, 0.2227, 0.4375], ["O", 0.2671, 0.6595, 0.3532], ["O", 0.069, 0.3455, 0.5212], ["O", 0.4014, 0.5518, 0.5808], ["Al", 0.5968, 0.7612, 0.3483], ["O", 0.2574, 0.8669, 0.3135], ["Al", 0.94, 0.2737, 0.0634], ["O", 0.7455, 0.6818, 0.6298], ["Al", 0.2225, 0.5152, 0.3941], ["O", 0.5736, 0.9406, 0.8489], ["Al", 0.9226, 0.3751, 0.7928], ["O", 0.8829, 0.6856, 0.2727], ["Al", 0.2299, 0.8765, 0.717], ["Al", 0.615, 0.4635, 0.0403], ["O", 0.4786, 0.762, 0.2307], ["Al", 0.5247, 0.7938, 0.8616], ["Al", 0.2456, 0.0927, 0.5528], ["Al", 0.1496, 0.7589, 0.3065], ["Al", 0.3577, 0.6517, 0.6832], ["O", 0.1345, 0.4801, 0.2725], ["O", 0.0009, 0.2592, 0.3045], ["Al", 0.4871, 0.218, 0.0823], ["Mg", 0.3769, 0.5003, 0.9095], ["O", 0.8895, 0.1328, 0.1099], ["Mg", 0.9772, 0.4944, 0.5384], ["Al", 0.5335, 0.0758, 0.2619], ["O", 0.5812, 0.3135, 0.0105], ["O", 0.6287, 0.616, 0.3593], ["O", 0.8659, 0.4124, 0.6476], ["O", 0.5447, 0.2218, 0.2248], ["O", 0.8707, 0.9081, 0.1833], ["O", 0.8671, 0.6924, 0.0293], ["O", 0.5316, 0.0213, 0.6266], ["Al", 0.8628, 0.026, 0.5254], ["Al", 0.6355, 0.6427, 0.7235], ["O", 0.3392, 0.2301, 0.0558], ["Mg", 0.8814, 0.5168, 0.9967], ["Mg", 0.2454, 0.5199, 0.142], ["O", 0.8969, 0.4729, 0.385], ["Al", 0.8712, 0.76, 0.6606], ["Al", 0.6335, 0.0152, 0.9705], ["O", 0.206, 0.2083, 0.8684], ["O", 0.5744, 0.084, 0.4098], ["O", 0.7224, 0.8369, 0.3693], ["O", 0.4007, 0.1327, 0.8006], ["O", 0.7582, 0.915, 0.9834], ["O", 0.3434, 0.0127, 0.4716], ["O", 0.7292, 0.4564, 0.942], ["Al", 0.0082, 0.892, 0.8578], ["Mg", 0.8868, 0.7798, 0.4155], ["O", 0.4253, 0.3686, 0.8193], ["O", 0.8468, 0.0364, 0.3704], ["O", 0.4973, 0.3055, 0.6032], ["O", 0.7218, 0.1303, 0.9329], ["Mg", 0.2778, 0.774, 0.9379], ["O", 0.6662, 0.2754, 0.7693], ["Mg", 0.7839, 0.5524, 0.283], ["O", 0.2612, 0.9361, 0.0293], ["Al", 0.3724, 0.7747, 0.3463], ["Al", 0.4343, 0.6609, 0.1046], ["Mg", 0.6177, 0.2599, 0.3819], ["O", 0.9733, 0.0292, 0.8166], ["Mg", 0.0899, 0.1359, 0.7575], ["Mg", 0.3222, 0.0886, 0.9507], ["O", 0.8902, 0.8008, 0.8102], ["Al", 0.9262, 0.7632, 0.1542], ["O", 0.1737, 0.1245, 0.4191], ["O", 0.9616, 0.1462, 0.5245], ["O", 0.4593, 0.788, 0.9994], ["O", 0.2442, 0.7537, 0.6206], ["O", 0.2557, 0.2255, 0.6247], ["O", 0.1466, 0.5483, 0.523], ["O", 0.989, 0.4902, 0.8637], ["Mg", 0.7216, 0.4523, 0.5625], ["O", 0.4981, 0.066, 0.0307], ["Al", 0.4392, 0.4197, 0.5169], ["Al", 0.3156, 0.267, 0.7677], ["Al", 0.2029, 0.3742, 0.5843], ["Al", 0.4902, 0.9814, 0.4885], ["O", 0.3909, 0.0278, 0.243], ["O", 0.4863, 0.8296, 0.4383], ["O", 0.0859, 0.2581, 0.0708], ["Al", 0.1154, 0.6951, 0.5531], ["Al", 0.1303, 0.9233, 0.1075], ["O", 0.8828, 0.879, 0.5619], ["Al", 0.8728, 0.9946, 0.0525], ["O", 0.6648, 0.7155, 0.8623], ["O", 0.7315, 0.2853, 0.5109], ["Al", 0.7896, 0.7741, 0.9247], ["O", 0.2974, 0.3947, 0.457], ["O", 0.2331, 0.443, 0.9877], ["O", 0.1264, 0.023, 0.2218], ["Al", 0.7084, 0.2901, 0.9188], ["Mg", 0.9736, 0.0982, 0.2551], ["O", 0.9166, 0.4143, 0.1373], ["Al", 0.8622, 0.2494, 0.5971], ["O", 0.5404, 0.4103, 0.4029], ["O", 0.9825, 0.6641, 0.6194], ["Mg", 0.6259, 0.1734, 0.6184], ["O", 0.6573, 0.4806, 0.1855], ["O", 0.6387, 0.9883, 0.1941], ["Mg", 0.4192, 0.9195, 0.1096], ["O", 0.6164, 0.497, 0.6914], ["Al", 0.2098, 0.2917, 0.0015], ["Mg", 0.1544, 0.513, 0.8436], ["Mg", 0.8372, 0.1225, 0.8013], ["O", 0.2831, 0.6716, 0.0786], ["Al", 0.465, 0.0048, 0.7597], ["O", 0.9553, 0.2396, 0.7286], ["O", 0.4952, 0.7106, 0.732], ["Al", 0.2545, 0.0241, 0.3207], ["Al", 0.5444, 0.5071, 0.2866], ["O", 0.1409, 0.8282, 0.8305], ["O", 0.2163, 0.4042, 0.7307], ["O", 0.2928, 0.6248, 0.8219], ["Al", 0.9907, 0.4104, 0.2759], ["O", 0.3648, 0.8897, 0.7886], ["O", 0.7832, 0.1037, 0.6358], ["O", 0.5026, 0.5592, 0.0055], ["O", 0.0632, 0.7668, 0.4278], ["O", 0.1803, 0.0087, 0.6616], ["Al", 0.5494, 0.3677, 0.7345]]}, "structure_after_r2scan": {"lattice_angstrom": [[11.465, 0.003, -0.283], [0.003, 11.411, -0.149], [-0.283, -0.149, 11.704]], "sites_fractional": [["O", 0.8738, 0.2958, 0.9212], ["O", 0.0053, 0.9213, 0.0098], ["Al", 0.7596, 0.9458, 0.2813], ["O", 0.4128, 0.5377, 0.2114], ["O", 0.0802, 0.7835, 0.1724], ["Al", 0.053, 0.2228, 0.4393], ["O", 0.2685, 0.6596, 0.3544], ["O", 0.0681, 0.3459, 0.5248], ["O", 0.3947, 0.5473, 0.5852], ["Al", 0.6005, 0.7677, 0.3451], ["O", 0.26, 0.867, 0.3078], ["Al", 0.9468, 0.2716, 0.0597], ["O", 0.7374, 0.6774, 0.6322], ["Al", 0.2206, 0.516, 0.3956], ["O", 0.5737, 0.9359, 0.8411], ["Al", 0.9249, 0.3776, 0.7951], ["O", 0.8848, 0.686, 0.271], ["Al", 0.2242, 0.8778, 0.7213], ["Al", 0.6174, 0.4579, 0.0473], ["O", 0.4777, 0.7628, 0.2278], ["Al", 0.5198, 0.7928, 0.8642], ["Al", 0.2409, 0.0887, 0.5526], ["Al", 0.1497, 0.7611, 0.3073], ["Al", 0.3502, 0.6475, 0.6868], ["O", 0.1353, 0.4797, 0.2699], ["O", 0.0001, 0.2589, 0.305], ["Al", 0.4975, 0.2108, 0.0832], ["Mg", 0.38, 0.4972, 0.9107], ["O", 0.8919, 0.1346, 0.1076], ["Mg", 0.977, 0.494, 0.5346], ["Al", 0.5312, 0.0783, 0.277], ["O", 0.5876, 0.306, 0.0124], ["O", 0.6289, 0.6203, 0.3565], ["O", 0.8731, 0.4201, 0.6509], ["O", 0.556, 0.2174, 0.2266], ["O", 0.8683, 0.9098, 0.1809], ["O", 0.8677, 0.6931, 0.028], ["O", 0.5282, 0.0208, 0.629], ["Al", 0.8609, 0.0284, 0.5226], ["Al", 0.6281, 0.647, 0.7243], ["O", 0.3482, 0.2226, 0.052], ["Mg", 0.8842, 0.5154, 0.9989], ["Mg", 0.2451, 0.5194, 0.1411], ["O", 0.9022, 0.4743, 0.379], ["Al", 0.8633, 0.7623, 0.6572], ["Al", 0.6368, 0.0165, 0.9558], ["O", 0.2075, 0.2046, 0.8645], ["O", 0.5688, 0.0964, 0.4249], ["O", 0.7335, 0.8321, 0.3713], ["O", 0.4048, 0.1334, 0.804], ["O", 0.7572, 0.9147, 0.9824], ["O", 0.3392, 0.0121, 0.4713], ["O", 0.7279, 0.455, 0.9514], ["Al", 0.0053, 0.8928, 0.8582], ["Mg", 0.894, 0.774, 0.4206], ["O", 0.4283, 0.3684, 0.8157], ["O", 0.8478, 0.0376, 0.3689], ["O", 0.4991, 0.3068, 0.5992], ["O", 0.7256, 0.13, 0.9239], ["Mg", 0.2775, 0.7739, 0.9397], ["O", 0.6702, 0.2779, 0.7681], ["Mg", 0.7825, 0.5547, 0.2864], ["O", 0.264, 0.9333, 0.0335], ["Al", 0.3749, 0.7731, 0.3399], ["Al", 0.4332, 0.6594, 0.1033], ["Mg", 0.6238, 0.2723, 0.3806], ["O", 0.9706, 0.0284, 0.812], ["Mg", 0.0856, 0.1329, 0.7542], ["Mg", 0.3273, 0.0785, 0.946], ["O", 0.8862, 0.7979, 0.8085], ["Al", 0.9246, 0.7622, 0.1562], ["O", 0.1649, 0.12, 0.4206], ["O", 0.96, 0.1496, 0.5267], ["O", 0.4595, 0.7865, 0.9988], ["O", 0.2382, 0.7524, 0.6279], ["O", 0.2605, 0.2237, 0.6241], ["O", 0.143, 0.5536, 0.5169], ["O", 0.991, 0.4943, 0.8695], ["Mg", 0.7227, 0.4651, 0.5797], ["O", 0.5107, 0.0588, 0.0305], ["Al", 0.4365, 0.4185, 0.5147], ["Al", 0.3154, 0.2642, 0.7702], ["Al", 0.2062, 0.3717, 0.586], ["Al", 0.487, 0.984, 0.4903], ["O", 0.388, 0.0351, 0.2471], ["O", 0.4909, 0.8343, 0.4327], ["O", 0.0934, 0.2555, 0.0653], ["Al", 0.1112, 0.6998, 0.5485], ["Al", 0.1345, 0.9205, 0.1077], ["O", 0.8784, 0.8822, 0.5645], ["Al", 0.875, 0.9937, 0.0525], ["O", 0.6611, 0.7144, 0.8631], ["O", 0.7329, 0.2988, 0.5125], ["Al", 0.7904, 0.7726, 0.922], ["O", 0.2912, 0.3912, 0.4575], ["O", 0.2399, 0.4376, 0.9863], ["O", 0.1258, 0.0234, 0.2193], ["Al", 0.711, 0.2909, 0.9183], ["Mg", 0.9738, 0.0956, 0.2546], ["O", 0.9219, 0.4113, 0.1337], ["Al", 0.8623, 0.2544, 0.5973], ["O", 0.5317, 0.415, 0.4021], ["O", 0.9716, 0.6713, 0.5984], ["Mg", 0.6211, 0.174, 0.605], ["O", 0.6555, 0.4706, 0.1939], ["O", 0.6217, 0.9708, 0.22], ["Mg", 0.4328, 0.9203, 0.1165], ["O", 0.6138, 0.4986, 0.6989], ["Al", 0.2166, 0.2855, 0.9996], ["Mg", 0.1561, 0.5113, 0.8474], ["Mg", 0.8347, 0.126, 0.7945], ["O", 0.2813, 0.6695, 0.0732], ["Al", 0.463, 0.0044, 0.7566], ["O", 0.9531, 0.2411, 0.73], ["O", 0.4876, 0.7139, 0.7317], ["Al", 0.2532, 0.0258, 0.3207], ["Al", 0.5424, 0.5077, 0.2871], ["O", 0.1379, 0.8305, 0.83], ["O", 0.2133, 0.4035, 0.7316], ["O", 0.2939, 0.6236, 0.824], ["Al", 0.9921, 0.4101, 0.2735], ["O", 0.3596, 0.8963, 0.7955], ["O", 0.7806, 0.1087, 0.6269], ["O", 0.5058, 0.5565, 0.012], ["O", 0.0686, 0.778, 0.4261], ["O", 0.1767, 0.0076, 0.6585], ["Al", 0.5493, 0.3669, 0.7334]]}, "run_times": ["r²SCAN and HSE06 on the channel's crystal in our DFT code (4 atoms): 11 s on 16 vCPUs (Intel Xeon).", "melt and quench of the insulator on the channel with PET-MAD, 10 runs (311 atoms): 880 to 2,045 s each on 16 vCPUs (AMD EPYC, Intel Xeon).", "r²SCAN relaxation of the stack in our DFT code, 10 runs (401 atoms): 300 to 602 s each on 16 vCPUs (AMD EPYC, Intel Xeon).", "melt, quench and vibrations of the glass with PET-MAD, on its energy's gradient, 6 runs (127 atoms): 3,859 to 5,765 s each on 4 vCPUs (AMD EPYC).", "r²SCAN relaxation of the glass in our DFT code, 6 runs (127 atoms): 131 to 364 s each on 16 vCPUs (AMD EPYC, Intel Xeon).", "levels of the glass in our DFT code, once with HSE06 and twice with dielectric-dependent PBE0, 6 runs (127 atoms): 166 to 451 s each on 16 vCPUs (AMD EPYC, Intel Xeon)."]}